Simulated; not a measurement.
{"kind": "a ferroelectric domain wall's energy and its barrier to moving", "material": "HfO₂", "phase": "the polar orthorhombic phase (Pca2₁), with its long axis a, its polar and spacer layers of oxygen stacked along b, and its polar axis c. Its non-polar parent is taken as the cubic fluorite", "condition": "a bulk crystal strained across its polar axis, by −3% along a and 0% along b, with c relaxed, as in a film", "wall": "180° wall on (010), with the tetragonal pattern reversed and the polar layers shifted by half a cell", "domains": "B is A under the operation (−a,−b,−c) about a cation's site of the cubic fluorite. The tetragonal pattern is the oxygen columns' alternating shift along a.", "route": "As the wall moves, each oxygen stays within its own tetrahedron of cations.", "method": "Plane-wave PAW DFT at 0 K, with no applied field and no zero-point energy, in our DFT code, whose builds are named with the runs below. The main method is r²SCAN+rVV10, on whose forces the structures were relaxed. The periodic cell has 132 sites and two walls, and is 55 Å long. Its first two vectors are the single domain's, and its third was free, under that domain's own stress, so that the energies are enthalpies. The two domains were joined at a plane and relaxed. After a first, narrower search, the learned potential PET-MAD relaxed 180 shaken or shifted copies of one wall, in 2 rounds that each began from the lowest form so far. DFT relaxed 4 forms, that of the first search included, each with the second wall made an image of the first, and the wall's energy is half of the cell's excess. A form was barred if it changed the middle of a domain, moved the wall, left over 11.5 Å with no polar row, had a monoclinic layer or reversed the polarisation more than once. The step is a climbing elastic band of 15 images, on which one wall moves by 5.02 Å to its next like place, everywhere at once. PET-MAD relaxed 12 starting paths, and DFT 2 of them, with steps that the potential proposed. For those starts and steps, a rough term for long-range electric fields was added to the potential. r²SCAN and PBEsol each relaxed the main method's form again, on its own relaxed crystal's lattice, and its band too if that form lasted. The values in LDA and HSE06 are single points on the main method's structures, stretched to each one's own lattice, which tend to agree better than separate relaxations would. Our DFT code's energies are on a 4×4×1 k-mesh through Γ, where the relaxations had it shifted, at a cutoff of 540 eV (510 in HSE06). Its search for lower electronic states was on for each of those points, which were closed shells, without spin. A real wall moves far more easily, by small nuclei and with the help of heat.", "numerical_checks": "In a few early wurtzites and PbTiO₃, VASP's wall energies and barriers on the same structures lay within 3% of these. In 19 walls a search three times as wide changed no energy by over 0.1%, and lowered no barrier by over 3.4 mJ/m² (7%). In short cells of 17 wurtzites and PbTiO₃ the RPA's wall energies lay 3 to 14% over r²SCAN's, and its barriers within 9%. In AgI, CuI and CuBr its energies were 25 to 290% higher, and its barriers up to 41%. In nine fluorites its energies lay within 3%, but for the Pbca wall's, which were about 10 mJ/m² (35 to 71%) lower, and its barriers were up to 54% higher. In longer cells GaN's values moved by under 1%, and the energy and barrier of PbTiO₃'s 90° wall by 1.5 and 11%.", "series": ["The 180° wall on (010), with the tetragonal pattern reversed and the polar layers shifted by half a cell, moving so that each oxygen stays within its own tetrahedron of cations, in bulk HfO₂ that is strained across its polar axis, changing the strain along a"], "lab_check": "No measured wall energy, barrier or binding energy was found for HfO₂ or ZrO₂, so these values are unchecked. Of the first twelve 180° walls calculated in Hf₀.₅Zr₀.₅O₂, the main method's lowest is the one that is locally Pbca, which is the one that has been imaged (PMC8814215). That is a weak test, since earlier calculations agree. A preprint's line scans find more La at two of HfO₂'s walls than in the domains (arXiv:2603.15041), and our mark, set beforehand, was that La paired with a vacancy binds by over 0.05 eV at more than half of the walls. It does so at four of the six that were calculated, one of them by only 0.07 eV, and the other two give no binding, since the vacancy hops. That too is weak, as it tests only a sign, and our rule for telling a hop was settled after those runs.", "doubts": ["A step of this wall has several routes, often within about a tenth of each other, which the methods rank differently. All follow the main method's here, so another's own barrier can be lower, the LDA's perhaps by a third.", "Some of these results are doubtful; see the notes after them."], "barrier_to_one_step_mJ_per_m2": {"r²SCAN+rVV10": 371.5, "r²SCAN": 377.5, "PBEsol": 336.5, "LDA": 324.3, "HSE06": 334.1}, "frame": "The wall lies in the xy plane, with the domain A above it and B below, and a step moves it upwards, so that B grows. From the non-polar parent, A's cations are shifted against its anions towards +x, and B's towards −x, and at a 90° wall both towards +z as well. A row is a line of atoms along x.", "in_r²SCAN+rVV10": {"single_domain": {"lattice_Å": {"a": 5.074, "b": 5.018, "c": 5.092}, "tensile_stress_GPa": {"a": -12.3, "b": -4.1, "c": 0.0}, "change_of_polarisation_as_the_wall_passes_by_Berry_phases_µC_per_cm2": 116.4}, "expansion_across_the_wall_pm": 3, "offset_of_A's_cation_lattice_from_B's_along_x_and_y_pm": [-10, 0], "form": "The wall has split in two. The polarisation reverses across one spacer layer, as in the antipolar phase (Pbca), and the extra layer lies within one domain, between polar layers of the same sign.", "rows_across_the_wall": {"columns": "element, height above the wall (Å), shift along x (Å) from the middle of its four cations in the cubic parent", "rows": ["O -8.7 0.580", "O -8.7 0.581", "O -6.2 0.007", "O -6.2 0.006", "O -3.7 0.598", "O -3.7 0.606", "O -1.2 0.014", "O -1.2 -0.017", "O 1.3 -0.585", "O 1.3 -0.533", "O 3.9 0.005", "O 3.9 -0.110", "O 6.4 -0.171", "O 6.4 -0.003", "O 8.9 -0.484", "O 8.9 -0.539"]}, "bonds_and_charges": {"about": "An ion's neighbours are the counter-ions within 1.27 times the mean of its three shortest bonds.", "in_a_domain": {"Hf": {"ions_by_number_of_neighbours": {"7": 4}, "shortest_mean_longest_bond_Å": [2.023, 2.129, 2.211], "least_and_most_Bader_charge": [2.73, 2.73]}, "O": {"least_and_most_Bader_charge": [-1.37, -1.36]}}, "within_2.9_Å_of_the_wall": {"Hf": {"ions_by_number_of_neighbours": {"7": 6}, "shortest_mean_longest_bond_Å": [2.01, 2.129, 2.225], "least_and_most_Bader_charge": [2.73, 2.73]}, "O": {"least_and_most_Bader_charge": [-1.37, -1.35]}}, "the_same_at_the_top_of_the_step": {"Hf": {"ions_by_number_of_neighbours": {"7": 2, "8": 2}, "shortest_mean_longest_bond_Å": [2.027, 2.18, 2.451], "least_and_most_Bader_charge": [2.74, 2.75]}, "O": {"least_and_most_Bader_charge": [-1.38, -1.37]}}}, "step": {"wall's_area_in_the_cell_Å2": 25.8, "images'_energies_meV": [0, 34, 112, 162, 137, 217, 239, 249, 488, 599, 547, 247, 138, 197, 163, 43, -1], "share_of_the_step's_dipole_by_formal_charges": [0.0, 0.0, -0.02, -0.03, -0.09, -0.06, 0.07, 0.16, 0.27, 0.41, 0.63, 0.86, 1.13, 0.92, 0.96, 0.96, 1.0], "furthest_move": "O, by 1.74 Å", "order": "The cell's 2 moving rows go partly out of step."}}, "in_r²SCAN": {"lattice_Å": {"a": 5.089, "b": 5.03, "c": 5.105}, "tensile_stress_GPa": {"a": -12.0, "b": -3.9, "c": 0.0}, "change_of_polarisation_as_the_wall_passes_by_Berry_phases_µC_per_cm2": 113.8}, "in_PBEsol": {"lattice_Å": {"a": 5.071, "b": 5.018, "c": 5.092}, "tensile_stress_GPa": {"a": -11.7, "b": -3.9, "c": 0.0}, "change_of_polarisation_as_the_wall_passes_by_Berry_phases_µC_per_cm2": 117.0}, "band_edges": {"about": "On the k-mesh, with the potentials lined up in the middles of the domains.", "r²SCAN+rVV10": {"gap_of_a_single_domain_eV": 4.926, "gap_of_the_cell_with_walls_eV": 4.711, "shifts_of_its_valence_and_conduction_edges_eV": [0.08, -0.13]}, "HSE06": {"gap_of_a_single_domain_eV": 6.069, "gap_of_the_cell_with_walls_eV": 5.843, "shifts_of_its_valence_and_conduction_edges_eV": [0.09, -0.13]}}, "structure_in_r²SCAN+rVV10": {"about": "The atoms within 5.5 Å of the plane where the domains were joined, in Å.", "cell": [[5.092, 0.0, 0.0], [0.0, 5.074, 0.0], [-0.002, 0.0, 55.246]], "atoms": ["Hf -0.044 -0.162 -5.160", "Hf 2.503 2.702 -5.160", "O 1.820 1.902 -3.425", "O 4.366 0.638 -3.425", "O 1.828 4.436 -4.207", "O 4.375 3.178 -4.206", "Hf -0.057 2.373 -2.473", "Hf 2.489 0.168 -2.473", "O 1.208 1.220 -1.092", "O 3.754 1.320 -1.093", "O 1.176 3.863 -1.537", "O 3.722 3.752 -1.537", "Hf -0.102 -0.157 -0.156", "Hf 2.444 2.698 -0.156", "O 0.553 0.672 1.555", "O 3.099 1.869 1.554", "O 0.604 3.209 0.826", "O 3.150 4.407 0.826", "Hf -0.170 2.421 2.519", "Hf 2.376 0.120 2.520", "O 1.157 1.436 3.836", "O 3.704 1.105 3.835", "O 1.043 3.939 3.576", "O 3.589 3.676 3.576", "Hf -0.071 -0.015 4.958", "Hf 2.476 2.556 4.957"]}, "notes_on_the_results": {"doubts": ["In r²SCAN an atom ended 0.2 Å from its place in the main method's form, so part of their difference may come from the form."]}, "run_times": ["r²SCAN+rVV10 relaxation of the unit cell in our DFT code, with starts or steps proposed by the learned potential PET-MAD, and its Berry phases, 2 runs (12 atoms): 73 to 250 s each on 8 vCPUs (AMD EPYC, Intel Xeon).", "r²SCAN+rVV10 relaxations and elastic bands of a clean wall in our DFT code, with starts or steps proposed by the learned potential PET-MAD and a rough term for long-range fields (132 atoms): 17,005 s on 16 vCPUs (Intel Xeon).", "search for a wall's forms by the learned potential PET-MAD, with a rough term for long-range fields, 2 runs (132 atoms): 428 to 1,150 s each on 16 vCPUs (AMD EPYC, Intel Xeon).", "r²SCAN+rVV10 relaxation of a clean wall in our DFT code, with starts or steps proposed by the learned potential PET-MAD, 5 runs (132 atoms): 168 to 505 s each on 16 vCPUs (AMD EPYC, Intel Xeon).", "search for a wall's paths by the learned potential PET-MAD, with a rough term for long-range fields (132 atoms): 1,984 s on 16 vCPUs (AMD EPYC).", "r²SCAN+rVV10 elastic band of a clean wall in our DFT code, with starts or steps proposed by the learned potential PET-MAD and a rough term for long-range fields, 2 runs (132 atoms): 4,740 to 12,732 s each on 16 vCPUs (AMD EPYC, Intel Xeon).", "r²SCAN+rVV10 single points in our DFT code, with a search for lower electronic states (132 atoms): 1,451 s on 16 vCPUs (Intel Xeon 6975P-C).", "LDA relaxation of the unit cell in our DFT code, with starts or steps proposed by the learned potential PET-MAD, and its Berry phases, 2 runs (12 atoms): 55 to 167 s each on 8 vCPUs (AMD EPYC, Intel Xeon).", "LDA single points in our DFT code, with a search for lower electronic states (132 atoms): 389 s on 16 vCPUs (Intel Xeon 6975P-C).", "HSE06 relaxation of the unit cell in our DFT code, with starts or steps proposed by the learned potential PET-MAD, 2 runs (12 atoms): 63 to 138 s each on 8 vCPUs (AMD EPYC, Intel Xeon).", "HSE06 single points in our DFT code, with a search for lower electronic states (132 atoms): 170 s on one H100.", "r²SCAN relaxation of the unit cell in our DFT code, with starts or steps proposed by the learned potential PET-MAD, and its Berry phases, 2 runs (12 atoms): 61 to 193 s each on 8 vCPUs (AMD EPYC, Intel Xeon).", "r²SCAN relaxations and elastic bands of a clean wall in our DFT code, with starts or steps proposed by the learned potential PET-MAD and a rough term for long-range fields (132 atoms): 47,872 s on 16 vCPUs (Intel Xeon).", "r²SCAN relaxation of a clean wall in our DFT code, with starts or steps proposed by the learned potential PET-MAD, 2 runs (132 atoms): 399 to 668 s each on 16 vCPUs (Intel Xeon 6975P-C).", "r²SCAN elastic band of a clean wall in our DFT code, with starts or steps proposed by the learned potential PET-MAD and a rough term for long-range fields, 2 runs (132 atoms): 4,022 to 6,892 s each on 16 vCPUs (AMD EPYC 9755, Intel Xeon 6975P-C).", "r²SCAN single points in our DFT code, with a search for lower electronic states (132 atoms): 869 s on 16 vCPUs (AMD EPYC).", "PBEsol relaxation of the unit cell in our DFT code, with starts or steps proposed by the learned potential PET-MAD, and its Berry phases, 2 runs (12 atoms): 63 to 223 s each on 8 vCPUs (AMD EPYC, Intel Xeon).", "PBEsol relaxations and elastic bands of a clean wall in our DFT code, with starts or steps proposed by the learned potential PET-MAD and a rough term for long-range fields (132 atoms): 10,026 s on 16 vCPUs (Intel Xeon).", "PBEsol relaxation of a clean wall in our DFT code, with starts or steps proposed by the learned potential PET-MAD, 2 runs (132 atoms): 268 to 346 s each on 16 vCPUs (Intel Xeon 6975P-C).", "PBEsol elastic band of a clean wall in our DFT code, with starts or steps proposed by the learned potential PET-MAD and a rough term for long-range fields (132 atoms): 5,642 s on 16 vCPUs (Intel Xeon 6975P-C).", "PBEsol single points in our DFT code, with a search for lower electronic states (132 atoms): 541 s on 16 vCPUs (AMD EPYC 9755)."]}